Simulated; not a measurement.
{"formula": "MgGeTe2", "space_group": "R-3m", "property": "point defect", "of": {"defect": "Al on Mg's site"}, "method": {"name": "HSE06 supercell at one k-point, with the atoms held where r²SCAN+rVV10 left them after a search in PBEsol, and corrected for its size", "program": "VASP 6.6.1, with our DFT code for the band gap and the permittivities, and pydefect 0.10.1 for the correction"}, "notes": ["Charges from +1 to −1 were calculated, in a supercell of 48 atoms whose images lie 11.1 Å apart. There, at one mean-value k-point, away from Γ, VASP relaxed ten defect structures with PBEsol, and then, with r²SCAN+rVV10, the best at each charge that the defect held. A relaxation stops, often at its first step in the second functional, once it is predicted to gain under 4 meV more in the first or 8 meV in the second, and that gain is counted. One that runs out of steps may have up to 50 meV left. The size correction (after Kumagai and Oba) uses a static permittivity of 61 to over 200 by axis.", "Only the nearest neighbours are listed, so longer bonds may be left out."], "caution": "Some of these results are doubtful; see the notes after them.", "structure": {"cell": {"a": 4.226, "c": 20.531}, "sites": [["Mg", "3a", 0, 0, 0], ["Ge", "3b", 0, 0, 0.5], ["Te", "6c", 0, 0, 0.2508]], "relaxed_in": "r²SCAN+rVV10", "starting_structure": "a calculated one from the Alexandria database"}, "values": {"host_band_gap_eV": 0.63, "stable_charges": null, "transition_levels": [{"charges": "+1/-1", "above_valence_band_eV": null, "below_conduction_band_eV": null}]}, "ground_state": {"method": "r²SCAN+rVV10", "program": "our DFT code", "energy_above_hull_meV_per_atom": 80, "magnetic_order": "none"}, "notes_on_the_results": {"notes": ["VASP then ran HSE06 on two of the defect's structures and on the perfect cell, with the atoms held. Those are the states that were stable in r²SCAN or might become so, and the hybrid hasn't tested any other charge. The valence-band top is the perfect cell's highest level, moved by r²SCAN's step from its k-point to the true top, and the gap of 0.6 eV is HSE06's by our DFT code. These values leave out spin–orbit coupling, which narrows the ground state's gap by 0.07 eV.", "As the Fermi level rises through the gap, the defect's charge seems to go from +1 to −1. (+1/−1) isn't settled: at a charge of 0, not every starting structure settled in the search for a distortion that traps its electron. Whatever that state's energy, the charges +1 and −1 cross 0.37 eV above the valence-band top and 0.25 eV below the conduction-band bottom, so the donor level is at least that deep. The charge of −1 may not be stable at all, since the state at a charge of 0 may lie lower.", "Counting from the valence-band top, the study from r²SCAN+rVV10's energies, in the same gap, has (+1/−1) unsettled at 0.39 eV.", "At a charge of +1, it has 6 Te at 2.78 to 2.88 Å, where Mg had 6 Te at 2.97 Å. At a charge of −1, it has 6 Te at 2.89 to 2.94 Å, where Mg had 6 Te at 2.97 Å.", "Not every starting structure settled in the search for a distortion that traps an electron at a charge of +1, so a lower state at a charge of 0 may have been missed.", "The remaining notes are on the crystal's structure and ground state.", "In r²SCAN+rVV10, a gap as narrow as this crystal's is often half the real one, or less."], "on_the_method": {"known_error": "Twenty donors' levels were 0.13 eV from measured ones on average, but the eight deeper than 0.1 eV were 0.3 off and the worst 1.2."}}, "run_times": {"this_property": ["Our DFT code, r²SCAN single point, 2 runs (4 atoms): 5 s (108 k-points) and 5 s (392 k-points) on 4 vCPUs (AMD EPYC).", "Our DFT code, r²SCAN single point with band energies, 5 runs (4 atoms): from 5 s (242 k-points, bands at 19 k-points) to 9 s (242 k-points, bands at 150 k-points) on 4 vCPUs, summing to 33 s.", "Our DFT code, HSE06 single point with band energies (4 atoms, 196 k-points, bands at 7 k-points): 70 s on 16 vCPUs (Intel Xeon).", "Our DFT code, r²SCAN DFPT Γ-point phonons, permittivity and Born charges with their ground state (4 atoms, 196 k-points, 784-point k-mesh for the density and further k-points of its own for the field's response): 92 s on 4 vCPUs (Intel Xeon).", "Our DFT code, r²SCAN DFPT Γ-point phonons with their ground state (4 atoms, 500 k-points): 17 s on 16 vCPUs (Intel Xeon).", "pydefect, finite-size charge corrections, 12 runs: 2 to 3 s each on 4 vCPUs (AMD EPYC), summing to 32 s.", "Its runs, timed or not, include those on the perfect crystal, and the semilocal search for the defect's structures."]}}